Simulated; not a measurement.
{"formula": "Pd6Cu2Al", "space_group": "Fmmm", "property": "Bader charges", "method": {"name": "r²SCAN, with Bader's analysis of the density", "program": "our DFT code", "known_error": "In our tests on over 100 crystals, our DFT code's and VASP's mean charges of an element differed by 0.01 e in the median, and by about 0.3 e at most, in perchlorates, where our DFT code's match a calculation with all the electrons."}, "notes": ["Sites are numbered by element in the order of the structure's list, and are given only where an element's atoms differ by 0.05 e or more.", "A Bader charge is not an oxidation state: in a salt it's usually smaller, and in an alloy it also counts how the atoms share the space.", "Our own script averages the atoms' charges, and gives any maximum of the density on a bond between two like atoms of a non-metal or metalloid to those atoms.", "Electrons between the atoms, as in an electride, count as an atom's unless the density has a maximum there."], "structure": {"cell": {"a": 4.039, "b": 10.328, "c": 12.026}, "sites": [["Pd", "8h", 0, 0.3482, 0], ["Pd", "16m", 0, 0.1569, 0.1643], ["Cu", "8i", 0, 0, 0.3282], ["Al", "4a", 0, 0, 0]], "relaxed_in": "r²SCAN", "starting_structure": "a calculated one from the Alexandria database"}, "values": {"mean_charges_e": {"Pd": -0.41, "Cu": 0.23, "Al": 2.01}, "charges_of_unlike_sites_e": {"Pd1": -0.52, "Pd2": -0.36}, "mean_basin_volumes_Å3": {"Pd": 16.4, "Cu": 10.8, "Al": 5.6}}, "ground_state": {"method": "r²SCAN", "program": "our DFT code", "energy_above_hull_meV_per_atom": 0, "magnetic_order": "none"}, "run_times": {"this_property": ["Our DFT code, r²SCAN single point with Bader charges (9 atoms, 768 k-points): 40 s on 4 vCPUs (AMD EPYC)."]}}